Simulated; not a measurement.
{"material": "amorphous Al₆₈Zr₂₀Y₁₂ oxide", "family": "amorphous high-κ oxides", "design": {"base": "Al", "second": "Y", "second_percent": 12, "third": "Zr", "third_percent": 20, "fourth": null, "fourth_percent": 0, "nitrogen": 0}, "nominal_atomic_percent": {"Al": 26.15, "O": 61.54, "Y": 4.62, "Zr": 7.69}, "method": "The learned potential PET-MAD-S 1.6 cooled 6 melts of about 98 atoms (starting temperature 3000 to 4000 K) at 66 to 88 K/ps, with its pressure corrected to DFT's, to 45% of their starting temperature, and then to 300 K in a few ps. r²SCAN+rVV10 then relaxed each glass's atoms and volume at 0 K. Springs kept the hot anions from pairing. So fast a quench leaves more disorder than a real glass has, and the composition may really crystallise or unmix. VASP then calculated the cells in r²SCAN+rVV10 at one k-point, without spin. A cell counts as relaxed if no force is over 0.15 eV/Å. A learned potential proposes how the ions follow a strain or a field, and directions in which it slides are pinned. That can leave one cell's modulus a fifth too high. The moduli are Voigt's averages, an upper bound. Neighbours are counted within 1.32 times the cation's usual distance to its three nearest anions, and their means are over the cations. The mean bond length averages each kind of bond's median. The formation energy is from the elements' crystals and molecules, whose runs had their own cutoff and k-meshes, with no correction. The electrons' responses are plain r²SCAN's. The spectrum is of independent electrons on a finer mesh, with the empty bands raised by HSE06's shift. Tauc's line is fitted where α is 30,000 to 200,000 per cm, and no gap is given where it ends well below the cells' lowest transitions. The index is at 633 nm, from ε∞ in a finite field, with that spectrum's dispersion.", "check_against_measurements": {"summary": "Against measurements on dense films and bulk glasses of oxides and oxynitrides, this method's mean error, and its root-mean-square error in a change, were: density 1% low and 5% (45 cases); Young's modulus 18% low and 21% (29 cases); index 1% high and 3% (34 cases); dielectric constant κ 3% low and 37% (76 cases); Tauc gap 13% low and 23% (31 cases, and 1 with no value). Over amorphous materials of all sorts, they were 1% high and 2% for 50 bond lengths, and 1% high and 13% for 53 coordination numbers. No formation energy or thermal conductivity was compared.", "properties": {"density": {"bar": "met", "least_change_taken_as_resolved": "12%"}, "Young's modulus": {"bar": "missed, with an error in a change of 21% (23% among films), against a bar of 11% and 64% for predicting no change", "least_change_taken_as_resolved": "26%"}, "refractive index": {"bar": "missed, with an error in a change of 4.1% among films, against a bar of 3.5% and 19% for predicting no change", "least_change_taken_as_resolved": "7%"}, "dielectric constant κ": {"bar": "missed, with an error in a change of 37% (45% among films), against a bar of 15% and 90% for predicting no change", "least_change_taken_as_resolved": "57%"}, "Tauc gap": {"bar": "missed, with an error in a change of 23%, against a bar of 9% and 39% for predicting no change", "least_change_taken_as_resolved": "26%"}, "mean bond length": {"bar": "missed, with an error in a change of 2.7% among films, against a bar of 2% and 22% for predicting no change", "least_change_taken_as_resolved": "4%"}, "mean coordination number": {"bar": "missed, with an error in a change of 13% (15% among films), against a bar of 10% and 69% for predicting no change", "least_change_taken_as_resolved": "17%"}}}, "density_g_per_cm3": {"mean": 3.957, "standard_error": 0.04, "cells": 6}, "youngs_modulus_gpa": {"mean": 132.039, "standard_error": 6.335, "cells": 6}, "refractive_index": {"mean": 1.823, "standard_error": 0.01, "cells": 4}, "static_dielectric_constant": {"mean": 12.173, "standard_error": 0.665, "cells": 4}, "tauc_gap_ev": {"mean": 5.542, "standard_error": 0.059, "cells": 4}, "mean_coordination": {"mean": 5.036, "standard_error": 0.063, "cells": 6}, "mean_bond_length_angstrom": {"mean": 1.953, "standard_error": 0.003, "cells": 6}, "formation_energy_ev_per_atom": {"mean": -3.396, "standard_error": 0.008, "cells": 6}, "reuss_lower_bound_on_youngs_modulus_gpa": 114.856, "neighbours": {"Al": {"O": {"number": 4.458, "median_distance_angstrom": 1.793}}, "O": {"Al": {"number": 1.894, "median_distance_angstrom": 1.793}, "Y": {"number": 0.478, "median_distance_angstrom": 2.3}, "Zr": {"number": 0.775, "median_distance_angstrom": 2.128}}, "Y": {"O": {"number": 6.37, "median_distance_angstrom": 2.3}}, "Zr": {"O": {"number": 6.2, "median_distance_angstrom": 2.128}}}, "spectrum": {"note": "Near and below the gap it includes the defect states that so fast a quench leaves.", "photon_energy_ev": [4.5, 5.0, 5.5, 6.0, 6.5, 7.0, 7.5, 8.0, 8.5], "epsilon_2": [0.0, 0.0, 0.007, 0.177, 0.672, 1.375, 1.963, 2.525, 2.83]}, "notes_on_the_results": {"remarks": ["HSE06's highest filled and lowest empty levels at Γ, which may be a defect's, lie 5.51, 5.55, 5.45, 5.52 eV apart in the cells. It puts the six levels on each side of the gap 1.18 eV further apart, on average, than r²SCAN does.", "Tauc's line is fitted to the cells' mean r²SCAN spectrum of independent electrons, raised by that much, where α is 30,000 to 200,000 cm⁻¹. α first reaches 10,000 cm⁻¹ at 5.85 eV and 100,000 cm⁻¹ at 6.55 eV.", "The cells' own indices are 1.826, 1.841, 1.830, 1.794, and those cells' mean density is 3.926 g/cm³."]}, "run_times": ["melt and quench on the learned potential PET-MAD-S 1.6 (with VASP's single points, to correct its pressure), 6 runs (96 to 99 atoms): 5,941 to 7,330 s each on 4 vCPUs (AMD EPYC).", "r²SCAN+rVV10 relaxation in VASP, 6 runs (96 to 99 atoms): 213 to 531 s each on 16 vCPUs (AMD EPYC).", "r²SCAN response to a field in VASP, 4 runs (96 to 99 atoms): 1,618 to 2,201 s each on 16 vCPUs (AMD EPYC, Intel Xeon).", "r²SCAN+rVV10 force constants in VASP, 4 runs (96 to 99 atoms): 343 to 778 s each on 16 vCPUs (AMD EPYC, Intel Xeon).", "r²SCAN+rVV10 elastic constants in VASP, 6 runs (96 to 99 atoms): 865 to 1,235 s each on 16 vCPUs (AMD EPYC).", "HSE06 levels in VASP, 4 runs (96 to 99 atoms): 159 to 292 s each on 16 vCPUs (AMD EPYC, Intel Xeon).", "r²SCAN optical spectrum in VASP, 4 runs (96 to 99 atoms): 458 to 1,223 s each on 16 vCPUs (AMD EPYC, Intel Xeon)."]}